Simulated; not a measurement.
{"formula": "LaPdSb", "space_group": "P6_3/mmc", "property": "plasma frequency and Fermi velocity", "method": {"name": "r²SCAN+rVV10", "program": "The DFT code and BoltzTraP2 26.3.1", "known_error": "In our tests on 28 metals, its plasma frequencies missed the measured ones by 13% in the median and were mostly too high, most of all in the magnets Fe and FeSn, at 1.7 and 2.6 times the measured."}, "notes": ["BoltzTraP2 interpolated the bands from 14040 irreducible k-points. The sums over the Fermi surface are at 300 K, without spin–orbit coupling. The plasma frequency is Drude's, unscreened. All electrons are taken to have one mean free path λ, which isn't calculated. Correlations that make electrons heavier are left out.", "The remaining notes are on the crystal's structure and ground state.", "A crystal with this formula and space group has been made, but this one began from another, predicted structure, and needn't have the same arrangement of atoms."], "caution": "Some of these results are doubtful; see the notes after them.", "values": {"plasma_frequency_eV": 1.42, "rms_fermi_velocity_1e5_m_per_s": 3.09, "resistivity_times_mean_free_path_1e-16_ohm_m2": 103, "lowest_plasma_frequency_eV": 1.14, "highest_plasma_frequency_eV": 1.54, "resistivity_times_mean_free_path_along_best_axis_1e-16_ohm_m2": 87.4, "resistivity_times_mean_free_path_along_worst_axis_1e-16_ohm_m2": 112}, "structure": {"cell": {"a": 4.602, "c": 16.491}, "sites": [["La", "2a", 0, 0, 0], ["La", "2b", 0, 0, 0.25], ["Pd", "4f", "1/3", "2/3", 0.1316], ["Sb", "4f", "1/3", "2/3", 0.6208]], "relaxed_in": "r²SCAN+rVV10", "starting_structure": "a calculated one from the Alexandria database"}, "ground_state": {"method": "r²SCAN+rVV10", "program": "dft", "energy_above_hull_meV_per_atom": 6, "magnetic_order": "none"}, "notes_on_the_results": {"notes": ["The plasma frequency is 1.54 eV in the ab plane and 1.14 along c, with a root mean square of 1.42. On their own k-mesh, these sums have 0.20 states per eV and atom at the Fermi level.", "The resistivity times λ is 112 × 10⁻¹⁶ Ω m² in the ab plane and 87.4 along c, with a harmonic mean of 103.", "In this method it has few carriers, whose number rests on a slight overlap of the bands, so these figures are only rough.", "The remaining notes are on the crystal's structure and ground state.", "The crystal lies 6 meV per atom above another structure of this formula, one from the Materials Project in space group P6_3/mmc too but with its atoms arranged differently."]}, "run_times": {"this_property": ["r²SCAN+rVV10 single point with band energies, 35 runs (12 atoms, 243 k-points): from 6 s (bands at 28 k-points) to 2.4 min (bands at 984 k-points) on 16 vCPUs, summing to 25 min.", "BoltzTraP2, band interpolation and Boltzmann transport, 6 runs (12 atoms, 10 bands): from 4 s (28 irreducible k-points) to 77 s (2,610 irreducible k-points) on 4 vCPUs (AMD EPYC), summing to 1.8 min.", "BoltzTraP2, band interpolation and Boltzmann transport, 2 runs (12 atoms, 10 bands): 6.5 min (6,888 irreducible k-points) and 26 min (14,040 irreducible k-points) on 32 vCPUs.", "Together these used 24 vCPU-hours."]}}